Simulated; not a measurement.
{"property": "how strain changes a hop's barrier", "host": "zinc-blende GaAs", "formula": "GaAs", "defect": "an interstitial Mg", "symbol": "Mg_i", "method": "Plane-wave PAW DFT, in a supercell of 256 sites with one k-point away from Γ, Gaussian smearing of 0.01 eV and no symmetry, at 0 K and without vibrations, dispersion or spin–orbit coupling. The starts are the lowest form and the highest saddle of the lowest path for long-range travel that a search with elastic bands had found in r²SCAN, without strain and with an older build. r²SCAN relaxed the atoms to 0.005 eV/Å without strain, and to 0.01 at each strain of the series. The saddle, to twice those forces, came from a minimum-mode search that tested its curvature and order once but not its ends, and was mostly followed by relaxations across that mode and our own Newton steps along it. HSE06 and PBEsol each moved the atoms again, without strain. Each method has its own lattice and elastic constants, and its cutoff's middle is 450 eV in r²SCAN, 390 eV in HSE06 and 390 eV in PBEsol. Each relaxed cell was searched for lower electronic states. A strained one starts from the unstrained structure and magnetic order, so another form may come lower under strain. Dipoles come from the stress less the perfect supercell's, averaged over the defect's own symmetry. Charged formation energies have Kumagai and Oba's correction, with r²SCAN's static permittivity and its slope in the strain. Their dipoles take the band edge's own slope, in place of the program's estimated offset. A barrier is a plain difference of energies.", "known_error": "This kind missed its check against measurements. The main methods missed five measured migration volumes, all small, by 93% of their mean size on average. Only one was in a host with a gap, germanium, where r²SCAN has the right sign but over twice the size. No saddle's anisotropy was checked. A migration volume can depend on the supercell's size, mostly in oxides and Ge. In r²SCAN a larger supercell changed 13 of 77 migration volumes by over 10% and 0.5 Å³, with a median of 19% among those. Ten of them were among the 32 in oxides, and two among the five in Ge.", "definitions": "Strain and stress are positive in tension. The conventional cell's a lies along x and its b in the plane of x and y, and tensors are listed as xx, yy, zz, yz, xz and xy. The elastic dipole is minus the formation energy's slope in the strain, with the atoms' chemical potentials fixed. The relaxation volume is that energy's slope in the pressure, where 1 Å³ is 6.24 meV/GPa. It's the crystal's change of volume at a fixed number of sites. An atom's listed neighbours are only its nearest, and may leave out bonds that are over about a tenth longer. A charged defect's values depend on where its electrons go, and have the Fermi level tied to the valence band's top unless they name the conduction band. Where a strain splits either edge, dipoles and slopes take its mean. The barrier is the saddle's energy over the lowest form's, which needn't lie beside it, and leaves out the defect's formation. The migration dipole is the saddle's less the mean over the lowest form's orientations, and a positive migration volume means that pressure raises the barrier. Under biaxial strain the crystal is a film on the named plane with a free face, and under uniaxial stress a bar along the named direction with free sides, both by linear elasticity. Slopes are for the printed orientation under each equivalent plane or direction. The series takes at each sign the one that lowers the energy most, as if the defect could turn, and does so for the form and the saddle separately, so it gives the easiest copy of this hop, which needn't be enough for long-range travel. The barrier's slopes hold only while a strain splits the lowest form's orientations by less than kT.", "notes": ["Another form lay within 0.15 eV of the lowest, and could fall below it under strain.", "This charge needn't be the stable one at a given Fermi level."], "host_crystal": {"space_group": "F-43m", "a_b_c_Å": {"r²SCAN": [5.668, 5.668, 5.668], "HSE06": [5.684, 5.684, 5.684], "PBEsol": [5.659, 5.659, 5.659]}, "volume_per_atom_Å3": {"r²SCAN": 22.76, "HSE06": 22.95, "PBEsol": 22.66}, "bulk_modulus_GPa": {"r²SCAN": 72, "HSE06": 72, "PBEsol": 69}, "elastic_constants_in_r²SCAN_GPa": {"C11": 117, "C12": 50, "C44": 60}, "band_gap_eV": {"r²SCAN": 0.96, "HSE06": 1.28, "PBEsol": 0.43}, "gap_under_pressure_meV_per_GPa": {"r²SCAN": 110.7, "HSE06": 117.0, "PBEsol": 107.0}}, "lowest_form": {"charge": 2, "net_spin_μB": 0, "structure_in_r²SCAN": {"point_group_within_0.04_Å": "-43m", "in_words": "One Mg lies between the sites, with 4 As at 2.54 Å and 6 Ga at 2.95 Å.", "nearest_atoms_Å": ["Mg 0.00 0.00 0.00", "As 1.47 -1.47 -1.47", "As 1.47 1.47 1.47", "As -1.47 1.47 -1.47", "As -1.47 -1.47 1.47", "Ga 0.00 0.00 2.95", "Ga -2.95 0.00 0.00", "Ga 2.95 0.00 0.00", "Ga 0.00 -2.95 0.00", "Ga 0.00 2.95 0.00", "Ga 0.00 0.00 -2.95"]}, "Bader_charges_and_volumes_in_r²SCAN": "Mg +1.64 e and 5.7 Å³; the perfect host's As -0.77 e and 28.9 Å³; the perfect host's Ga +0.77 e and 16.6 Å³", "elastic_dipole_eV": {"r²SCAN": [9.8, 9.8, 9.8, 0.0, 0.0, 0.0], "HSE06": [9.5, 9.5, 9.5, 0.0, 0.0, 0.0], "PBEsol": [9.4, 9.4, 9.4, 0.0, 0.0, 0.0]}, "relaxation_volume_Å3": {"r²SCAN": 21.6, "HSE06": 21.1, "PBEsol": 21.8}, "relaxation_volume_with_the_Fermi_level_at_the_conduction_band_Å3": {"r²SCAN": 57.1, "HSE06": 58.6, "PBEsol": 56.1}}, "saddle": {"charge": 2, "net_spin_μB": 0, "structure_in_r²SCAN": {"point_group_within_0.04_Å": "3m", "in_words": "One Mg lies between the sites, with 3 As at 2.49 Å and 3 Ga at 2.63 Å.", "nearest_atoms_Å": ["Mg 0.00 0.00 0.00", "As -0.76 0.76 -2.24", "As -0.76 -2.24 0.76", "As 2.24 0.76 0.76", "Ga -2.37 -0.80 -0.80", "Ga 0.80 2.37 -0.80", "Ga 0.80 -0.80 2.37"]}, "Bader_charges_and_volumes_in_r²SCAN": "Mg +1.62 e and 6.1 Å³", "elastic_dipole_eV": {"r²SCAN": [11.4, 11.4, 11.4, -1.6, 1.6, 1.6], "HSE06": [11.1, 11.1, 11.1, -1.6, 1.6, 1.6], "PBEsol": [10.9, 10.9, 10.9, -1.6, 1.6, 1.6]}, "relaxation_volume_Å3": {"r²SCAN": 25.2, "HSE06": 24.6, "PBEsol": 25.2}, "relaxation_volume_with_the_Fermi_level_at_the_conduction_band_Å3": {"r²SCAN": 60.7, "HSE06": 62.1, "PBEsol": 59.5}}, "hop": {"largest_moves_between_its_ends": "Mg by (-1.4, 1.4, 1.4) Å", "barrier_eV": {"r²SCAN": 0.85, "HSE06": 0.86, "PBEsol": 0.78}, "migration_dipole_eV": {"r²SCAN": [1.6, 1.6, 1.6, -1.6, 1.6, 1.6], "HSE06": [1.5, 1.5, 1.5, -1.6, 1.6, 1.6], "PBEsol": [1.5, 1.5, 1.5, -1.6, 1.6, 1.6]}, "migration_volume_Å3": {"r²SCAN": 3.6, "HSE06": 3.4, "PBEsol": 3.4}, "slopes_of_the_barrier": {"meV_per_%_of_biaxial_strain": {"(0 0 1), (0 1 0), (1 0 0)": {"r²SCAN": -19, "HSE06": -18, "PBEsol": -16}}, "meV_per_%_of_strain_under_uniaxial_stress": {"[1 1 0], [0 1 -1], [1 0 1]": {"r²SCAN": -25, "HSE06": -25, "PBEsol": -24}, "[1 -1 0], [1 0 -1], [0 1 1]": {"r²SCAN": 7, "HSE06": 8, "PBEsol": 8}}}, "classical_rates_with_an_assumed_prefactor_of_1e13_per_s": {"at_400_°C": {"log10_of_hops_per_s": {"r²SCAN": 6.6, "HSE06": 6.6, "PBEsol": 7.1}, "factor_at_1_GPa_of_pressure": {"r²SCAN": 0.68, "HSE06": 0.69, "PBEsol": 0.7}, "range_of_the_methods_in_decades": 0.5}}}, "agreement_of_the_methods": "Each of the defect's volumes and slopes has 3 methods. Of the 8 that aren't close to zero, they agree on every sign, and their range is a median 5% of the largest size.", "series_in_r²SCAN": {"hydrostatic_pressure": {"volume_change_%": [-1.5, 0.0, 1.5], "pressure_GPa": [1.13, 0.0, -1.05], "lowest_form": {"mean_distance_from_Mg_to_its_4_nearest_As_Å": [2.533, 2.543, 2.552]}, "saddle": {"mean_distance_from_Mg_to_its_3_nearest_As_Å": [2.477, 2.486, 2.495]}, "barrier_eV": [0.874, 0.85, 0.825]}, "biaxial_strain_on_(0 0 1)_unless_another_is_named": {"strain_%": [-2.0, -1.0, 0.0, 1.0, 2.0], "stress_GPa": [-2.68, -1.29, 0.0, 1.2, 2.31], "volume_change_per_unit_strain": 1.15, "lowest_form": {"mean_distance_from_Mg_to_its_4_nearest_As_Å": [2.528, 2.535, 2.543, 2.55, 2.557]}, "saddle": {"mean_distance_from_Mg_to_its_3_nearest_As_Å": [2.47, 2.479, 2.486, 2.494, 2.501]}, "barrier_eV": [0.882, 0.867, 0.85, 0.83, 0.808]}, "uniaxial_stress_along_[1 1 0]_unless_another_is_named": {"strain_%": [-1.0, 0.0, 1.0], "stress_GPa": [-1.26, 0.0, 1.19], "volume_change_per_unit_strain": 0.56, "lowest_form": {"mean_distance_from_Mg_to_its_4_nearest_As_Å": [2.539, 2.543, 2.546]}, "saddle": {"direction": ["[1 -1 0]", null, "[1 1 0]"], "mean_distance_from_Mg_to_its_3_nearest_As_Å": [2.485, 2.486, 2.492]}, "barrier_eV": [0.841, 0.85, 0.825]}}, "run_times": ["r²SCAN relaxation and search for lower states of the perfect supercell, in the DFT code (256 atoms): 281 s on 32 vCPUs (AMD EPYC).", "r²SCAN relaxation and search for lower states, in the DFT code (257 atoms): 472 s on 32 vCPUs (AMD EPYC).", "r²SCAN relaxations and searches for lower states under strain of the perfect supercell, in the DFT code, 4 runs (256 atoms): 476 to 838 s each on 32 vCPUs (AMD EPYC).", "r²SCAN relaxations and searches for lower states under strain, in the DFT code (257 atoms): 2,860 s on 32 vCPUs (Intel Xeon).", "r²SCAN saddle search and search for lower states, in the DFT code (257 atoms): 1,558 s on 32 vCPUs (AMD EPYC).", "r²SCAN saddle searches and searches for lower states under strain, in the DFT code (257 atoms): 2,644 s on 32 vCPUs (AMD EPYC).", "HSE06 relaxation and search for lower states of the perfect supercell, in the DFT code (256 atoms): 90 s on one H200.", "HSE06 relaxation and search for lower states, in the DFT code (257 atoms): 91 s on one H200.", "HSE06 saddle search and search for lower states, in the DFT code (257 atoms): 100 s on one H200.", "PBEsol relaxation and search for lower states of the perfect supercell, in the DFT code (256 atoms): 171 s on 32 vCPUs (AMD EPYC).", "PBEsol relaxation and search for lower states, in the DFT code (257 atoms): 236 s on 32 vCPUs (AMD EPYC).", "PBEsol saddle search and search for lower states, in the DFT code (257 atoms): 297 s on 32 vCPUs (AMD EPYC)."]}